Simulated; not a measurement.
{"formula": "LaAg3Al2", "space_group": "Cmcm", "property": "Bader charges", "method": {"name": "r²SCAN, with Bader's analysis of the density", "program": "our DFT code", "known_error": "In our tests on over 100 crystals, our DFT code's and VASP's mean charges of an element differed by 0.01 e in the median, and by about 0.3 e at most, in perchlorates, where our DFT code's match a calculation with all the electrons."}, "notes": ["Sites are numbered by element in the order of the structure's list, and are given only where an element's atoms differ by 0.05 e or more.", "A Bader charge is not an oxidation state: in a salt it's usually smaller, and in an alloy it also counts how the atoms share the space.", "Our own script averages the atoms' charges, and gives any maximum of the density on a bond between two like atoms of a non-metal or metalloid to those atoms.", "Electrons between the atoms, as in an electride, count as an atom's unless the density has a maximum there."], "values": {"mean_charges_e": {"La": 1.55, "Ag": -1.27, "Al": 1.13}, "charges_of_unlike_sites_e": {"Ag1": -1.14, "Ag2": -1.33}, "mean_basin_volumes_Å3": {"La": 24.9, "Ag": 25.3, "Al": 11.7}}, "structure": {"cell": {"a": 10.427, "b": 8.737, "c": 5.453}, "sites": [["La", "4c", 0, 0.1844, 0.25], ["Ag", "4c", 0, 0.5565, 0.25], ["Ag", "8g", 0.1854, 0.7801, 0.25], ["Al", "8e", 0.2853, 0, 0]], "relaxed_in": "r²SCAN", "starting_structure": "a calculated one from the Alexandria database"}, "ground_state": {"method": "r²SCAN", "program": "our DFT code", "energy_above_hull_meV_per_atom": 49, "magnetic_order": "none"}, "notes_on_the_results": {"notes": ["The remaining notes are on the crystal's structure and ground state.", "The crystal lies 49 meV per atom above another structure of this formula, one from the Materials Project in space group Cmmm."]}, "run_times": {"this_property": ["Our DFT code, r²SCAN single point with Bader charges (12 atoms, 360 k-points): 19 s on 16 vCPUs (Intel Xeon)."]}}